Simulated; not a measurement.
{"formula": "La2Ti4O11", "space_group": "C2/c", "property": "electronic permittivity and Born charges", "method": {"name": "HSE06 perturbation theory, with the ions held, on the structure from r²SCAN", "program": "dft", "known_error": "In our tests of HSE06 on 19 crystals without moments, the electronic permittivity was typically 2% from the measured one, and at worst 35% too low."}, "notes": ["The indices and the reflectance, at normal incidence, hold well below the gap and above the vibrations, and the polarisability is by Clausius and Mossotti's relation. A single permittivity is a mean over directions, and the single index and the reflectance follow from the mean electronic permittivity. The principal indices are listed lowest first, and the birefringence is their spread.", "Tensors have x along a and y in the plane of a and b, and a Born tensor is that of the atom at its site's listed position, with a row for each direction of the field. An element's sites are numbered in the structure's order.", "The structure's stability wasn't tested in HSE06.", "The remaining notes are on the crystal's structure and ground state.", "In a wide-gap oxide of Ti, V, Nb, Ta, Mo or W, the gap in r²SCAN is typically 0 to 15% below the measured edge of absorption, by our tests."], "values": {"electronic_permittivity": 4.49, "refractive_index": 2.12, "principal_refractive_indices": [2.053, 2.141, 2.159], "birefringence": 0.106, "reflectance_below_the_gap": 0.129, "electronic_polarisability_Å3_per_formula_unit": 27.6, "electronic_permittivity_tensor": [[4.3, 0, -0.18], [0, 4.58, 0], [-0.18, 0, 4.57]], "born_charges_e": [{"site": "La", "mean": 4.43, "tensor": [[4.57, -0.57, 0.04], [-0.16, 4.11, -0.42], [0.27, 0.04, 4.63]]}, {"site": "Ti1", "mean": 5.17, "tensor": [[4.63, 0.13, -0.61], [0.18, 5.64, 0.42], [-1.07, 0.83, 5.24]]}, {"site": "Ti2", "mean": 4.65, "tensor": [[4.05, 0.27, -0.27], [0.34, 5.01, 0.66], [-0.07, -0.05, 4.89]]}, {"site": "O1", "mean": -2.56, "tensor": [[-1.6, 0, -0.22], [0, -2.87, 0], [-0.29, 0, -3.21]]}, {"site": "O2", "mean": -2.69, "tensor": [[-2.08, 0.39, -0.23], [0.68, -3.13, 1.46], [-0.32, 1.63, -2.85]]}, {"site": "O3", "mean": -2.56, "tensor": [[-2.6, 1.07, 0.75], [1.13, -2.1, 0.27], [0.91, 0.04, -2.98]]}, {"site": "O4", "mean": -2.66, "tensor": [[-2.03, 0.85, -0.1], [0.9, -3.11, -0.32], [-0.06, -0.11, -2.82]]}, {"site": "O5", "mean": -2.62, "tensor": [[-2.54, 0.03, -0.05], [0.04, -3.15, -0.64], [-0.07, -0.83, -2.17]]}, {"site": "O6", "mean": -2.45, "tensor": [[-3.19, -0.82, 0.6], [-0.89, -1.84, -0.52], [0.55, -0.48, -2.32]]}]}, "structure": {"cell": {"a": 13.886, "b": 5.088, "c": 12.91, "beta": 109.36}, "sites": [["La", "8f", 0.1979, 0.0058, 0.0965], ["Ti", "8f", 0.0299, 0.4535, 0.9029], ["Ti", "8f", 0.1071, 0.0488, 0.3114], ["O", "4e", 0, 0.3391, 0.25], ["O", "8f", 0.0428, 0.1478, 0.6696], ["O", "8f", 0.0673, 0.3546, 0.0556], ["O", "8f", 0.1352, 0.2721, 0.438], ["O", "8f", 0.155, 0.2368, 0.9042], ["O", "8f", 0.2161, 0.1476, 0.2808]], "relaxed_in": "r²SCAN", "starting_structure": "a guess, made by putting other elements into another crystal's structure, and relaxing or resizing it with learned potentials"}, "ground_state": {"method": "r²SCAN", "program": "dft", "energy_above_hull_meV_per_atom": 0, "magnetic_order": "none"}, "run_times": {"this_property": ["HSE06 single point (34 atoms, 9 k-points): 21 s on 16 vCPUs (AMD EPYC).", "HSE06 DFPT permittivity and Born charges with their ground state (34 atoms, 9 k-points): 10 min on 16 vCPUs (AMD EPYC).", "Together these used 2.9 vCPU-hours."]}}